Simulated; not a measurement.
{"formula": "BiCrAsO6", "space_group": "C2", "property": "piezoelectric response", "method": {"name": "r²SCAN+U (U = 1 eV on Cr), from the Berry phases and stresses of strained cells, the Born charges and the vibrations at Γ, at 0 K, with those charges from Berry phases, and with the electronic permittivity in HSE06, in its magnetic order and averaged over that order's domains", "program": "dft", "known_error": "In our tests of r²SCAN on three crystals like wurtzite, d₃₃ was 2 to 20% from the measured one, and a soft crystal's coefficients, or those whose electrons' and atoms' parts largely cancel, can be much further off; none of those tests was on a magnet."}, "notes": ["Perturbation theory here doesn't take r²SCAN with spin, so the electronic permittivity, on which k² and g rest in part, is HSE06's. In our tests HSE06's electronic permittivity was 5% below the measured one in MnO, and 7 to 25% below PBEsol+U's in four oxides.", "The coefficients are the independent ones of one structural domain, in Voigt's notation, with x along a and y in the plane of a and b. e is for a held strain, and d for a free crystal. Both change sign in the inverted crystal.", "The values leave out spin–orbit coupling.", "The remaining notes are on the crystal's structure and ground state.", "r²SCAN+U can choose the wrong magnetic order, or give one to a crystal that really has none."], "caution": "Some of these results are doubtful; see the notes after them.", "structure": {"cell": {"a": 5.029, "b": 8.532, "c": 4.974, "beta": 91.23}, "sites": [["Bi", "2a", 0, 0, 0], ["Cr", "2b", 0, 0.6654, 0.5], ["As", "2b", 0, 0.3236, 0.5], ["O", "4c", 0.1253, 0.4847, 0.705], ["O", "4c", 0.1793, 0.1814, 0.7114], ["O", "4c", 0.2002, 0.7993, 0.7089]], "relaxed_in": "r²SCAN+U (U = 1 eV on Cr)", "starting_structure": "a calculated one from the Alexandria database"}, "values": {"largest_longitudinal_e_C_per_m2": 2.64, "largest_longitudinal_d_pC_per_N": 55.1, "largest_shear_d_pC_per_N": 141, "size_of_hydrostatic_d_pC_per_N": 4.8, "largest_longitudinal_g_mV_m_per_N": 99.5, "largest_thickness_coupling_k2_percent": 8.4, "largest_shear_thickness_coupling_k2_percent": 46.7, "largest_clamped_film_e31f_C_per_m2": 5.5, "largest_harvesting_figure_GPa": 52.8, "e_C_per_m2": {"e14": 1.47, "e16": 2.22, "e21": 0.65, "e22": 1.11, "e23": 0.57, "e25": -0.13, "e34": 1.34, "e36": 0.5}, "d_pC_per_N": {"d14": 89.3, "d16": 94.0, "d21": 0.6, "d22": 2.9, "d23": 1.3, "d25": -1.1, "d34": 50.8, "d36": 41.4}, "elastic_constants_GPa": {"C11": 321, "C12": 126, "C13": 97.5, "C22": 308, "C23": 92.8, "C33": 199, "C44": 60.6, "C55": 77.9, "C66": 63.4, "C15": 31.5, "C25": -26.3, "C35": 8.6, "C46": -41.9}}, "ground_state": {"method": "r²SCAN+U", "program": "dft", "energy_above_hull_meV_per_atom": 42, "magnetic_order": "antiferromagnetic"}, "notes_on_the_results": {"notes": ["The longitudinal e is largest in size along (x, y, z) = (0.64, 0.64, 0.41), at +2.64 C/m². Of that, +0.12 comes from the electrons with the atoms held, and +2.52 from the atoms' shifts.", "A plate's most nearly longitudinal thickness vibration has a coupling k² of up to 8.4%, with the plate's normal along (x, y, z) = (0.47, 0.71, 0.53). Along it, the static permittivity with the cell held is 35.3, and the stiffness against stretching is 210 GPa. A shear thickness vibration's k² is up to 46.7%, with the normal along (x, y, z) = (0.73, 0.00, 0.68). Its motion is along (x, y, z) = (0.00, 1.00, 0.00), with an e of 2.79 C/m² in size and a stiffness at zero field of 20.3 GPa. The static permittivity along that normal is 49.6.", "In a film that its substrate holds in the plane, the transverse coefficient e₃₁,f, which is the charge on its faces for a stretch in the plane, is up to 5.50 C/m² in size, with the film's normal along (x, y, z) = (0.79, 0.26, 0.55). With that normal, e₃₁,f is −5.50 C/m² for a stretch along (x, y, z) = (−0.03, 0.92, −0.39), against −1.37 for one across that. Of the −5.50, −0.30 comes from the electrons with the atoms held, and −5.20 from the atoms' shifts, to which the vibration at 99 cm⁻¹ (49% Bi, 30% O and 15% As, by kinetic energy) gives −2.62. The harvesting figure e₃₁,f²/ε is up to 52.8 GPa, with the normal along (x, y, z) = (0.76, 0.35, 0.55), where e₃₁,f is 5.32 C/m² in size and the film's relative permittivity is 60.5.", "In size, the largest longitudinal d is 55.1 pC/N, along (x, y, z) = (0.66, 0.58, 0.48). The largest voltage coefficient g of a plate with electrodes on its faces, which is d over the free crystal's permittivity, both along its normal, is 99.5 mV m/N, along (x, y, z) = (0.47, 0.76, 0.45). The largest shear coefficient of any cut is 141 pC/N in size, with the field along (x, y, z) = (0.81, 0.00, 0.58), and the shear in a plane that contains the field. The hydrostatic coefficient, which is the polarisation that an equal pressure on all sides gives, is 4.8 pC/N in size. For a field along the polar axis, in whichever sense gives the larger result, the least of the three principal strain coefficients is 0.3 pC/N. That is no further from zero than its error of 0.8 pC/N, so its sign isn't settled.", "For comparison, the crystal was relaxed again and calculated wholly in PBEsol, with a U of 2.8 eV on Cr. Its volume there is 0.2% smaller. Its gap on the k-mesh is then 0.66 eV. That gives a largest longitudinal e of 2.47 C/m² and d of 46.9 pC/N. That relaxation, and any run in PBEsol with phonons or Berry phases, count in this record's times, but not in its values.", "The remaining notes are on the crystal's structure and ground state.", "In our tests on oxides of tetravalent or pentavalent Cr, so narrow a gap in r²SCAN with a U was typically a quarter of HSE06's. So it may be several times too narrow, though the only one that we could set against measurement was too wide."]}, "run_times": {"this_property": ["r²SCAN+U finite-difference Γ-point phonons with their ground state (18 atoms, 120 k-points, spin-polarised): 12 min on 16 vCPUs (AMD EPYC).", "r²SCAN+U single point with Berry-phase polarisation, 68 runs (18 atoms, spin-polarised): from 40 s (320 k-points) to 87 s (486 k-points) on 16 vCPUs, summing to 74 min.", "HSE06 single point (18 atoms, 50 k-points, spin-polarised): 6.7 min on 16 vCPUs (AMD EPYC).", "HSE06 DFPT permittivity and Born charges with their ground state (18 atoms, 50 k-points, further k-points of its own for the field's response, spin-polarised): 8.1 min on 32 vCPUs (AMD EPYC).", "PBEsol+U single point, 4 runs (18 atoms, spin-polarised): from 12 s (32 k-points, light settings) to 24 s (50 k-points) on 4 vCPUs (AMD EPYC), summing to 68 s.", "PBEsol+U single point (18 atoms, 256 k-points, spin-polarised): 49 s on 16 vCPUs (AMD EPYC).", "PBEsol+U search for the lowest filling of the orbitals, 2 runs (18 atoms, 18 k-points, spin-polarised, light settings): 11 to 61 s each on 4 vCPUs (AMD EPYC).", "PBEsol+U relaxation, 2 runs (18 atoms, spin-polarised): 40 s (90 k-points, 10 steps) and 46 s (192 k-points, 2 steps) on 16 vCPUs (AMD EPYC).", "PBEsol+U single point with band energies, 3 runs (18 atoms, 192 k-points, spin-polarised): from 18 s (bands at 15 k-points) to 79 s (bands at 287 k-points) on 16 vCPUs (AMD EPYC), summing to 2.0 min.", "PBEsol+U DFPT Γ-point phonons, permittivity and Born charges with their ground state (18 atoms, 192 k-points, further k-points of its own for the field's response, spin-polarised): 5.0 min on 16 vCPUs (AMD EPYC).", "PBEsol+U single point with Berry-phase polarisation, 13 runs (18 atoms, 486 k-points, spin-polarised): 33 to 56 s each on 16 vCPUs (AMD EPYC), summing to 9.7 min.", "Together these used 34 vCPU-hours."]}}